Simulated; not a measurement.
{"formula": "PtAuSbO6", "space_group": "C2/c", "property": "elastic stiffness", "method": {"name": "r²SCAN, from the stresses under strains of about 1% with the atoms relaxed, at 0 K", "program": "dft", "known_error": "In our tests of r²SCAN on semiconductors and insulators without moments, the bulk modulus was typically 6% from the measured one (167 crystals), and the shear modulus 4%, mostly too high (57)."}, "notes": ["The constants are the independent ones, in Voigt's notation, with x along a and y in the plane of a and b.", "The first three moduli are a polycrystal's, as Hill's means of Reuss's and Voigt's bounds, and they give the sound speeds and the Debye temperature. The hydrostatic bulk modulus is a single crystal's, in the limit of zero pressure. The minimum conductivity is Cahill's estimate of what vibrations alone would carry in the same solid fully disordered, at high temperature, and isn't the crystal's.", "An elastically stable crystal can still have unstable vibrations.", "The values leave out spin–orbit coupling."], "caution": "Some of these results are doubtful; see the notes after them.", "structure": {"cell": {"a": 5.556, "b": 8.624, "c": 9.602, "beta": 103.13}, "sites": [["Pt", "4e", 0, 0.3293, 0.25], ["Au", "4a", 0, 0, 0], ["Sb", "4e", 0, 0.6671, 0.25], ["O", "8f", 0.0946, 0.4975, 0.1378], ["O", "8f", 0.1507, 0.1763, 0.6361], ["O", "8f", 0.1521, 0.179, 0.1274]], "relaxed_in": "r²SCAN", "starting_structure": "a calculated one from the Alexandria database"}, "values": {"bulk_modulus_GPa": 122, "shear_modulus_GPa": 58.0, "young_modulus_GPa": 150, "poisson_ratio": 0.29, "elastically_stable": true, "elastic_constants_GPa": {"C11": 239, "C12": 112, "C13": 95.3, "C22": 307, "C23": 99.9, "C33": 185, "C44": 83.6, "C55": 50.4, "C66": 56.1, "C15": 43.4, "C25": 15.1, "C35": 58.6, "C46": 12.4}, "density_g_per_cm3": 9.04, "hydrostatic_bulk_modulus_GPa": 94.3, "bulk_modulus_bounds_GPa": [94.3, 150], "shear_modulus_bounds_GPa": [49.6, 66.3], "universal_anisotropy_index": 2.3, "bulk_over_shear_modulus": 2.1, "young_moduli_along_x_y_z_GPa": [166, 220, 92.9], "linear_compressibilities_along_x_y_z_per_TPa": [3.22, 0.33, 7.07], "longitudinal_sound_speed_km_per_s": 4.69, "transverse_sound_speed_km_per_s": 2.53, "mean_sound_speed_km_per_s": 2.83, "debye_temperature_K": 363, "minimum_lattice_thermal_conductivity_W_per_m_K": 1.0}, "ground_state": {"method": "r²SCAN", "program": "dft", "energy_above_hull_meV_per_atom": 58, "magnetic_order": "none"}, "notes_on_the_results": {"notes": ["The crystal is so anisotropic that its polycrystal's bulk modulus, and what follows from that, is only a rough guide.", "The remaining notes are on the crystal's structure and ground state.", "The crystal's relaxation began in space group P-31c with 18 atoms in the primitive cell, and didn't keep that symmetry.", "In r²SCAN, a gap as narrow as this crystal's is often half the real one, or less."]}, "run_times": {"this_property": ["r²SCAN relaxation in a fixed cell for the elastic constants, 9 runs (18 atoms, 1,183 k-points): from 2.9 min (1 step) to 13 min (6 steps) on 16 vCPUs (Intel Xeon), summing to 70 min."]}}